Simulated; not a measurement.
{"formula": "In2AsP", "space_group": "I-42d", "property": "point defect", "of": {"defect": "As on In's site"}, "method": {"name": "HSE06 supercell at one k-point, with the atoms held where r²SCAN+rVV10 left them after a search in PBEsol, and corrected for its size", "program": "VASP 6.6.1, with our DFT code for the band gap and the permittivities, our DFT code for the step to the valence-band top, and pydefect 0.10.1 for the correction", "known_error": "This sort of defect wasn't checked systematically, but donors' levels deeper than 0.1 eV were 0.3 eV from measured ones on average, and anion vacancies' 0.5 eV. Any check of this hybrid's levels against measurement, here or in the notes, used r²SCAN's step from the supercell's highest filled level to the valence-band top. None was repeated with the hybrid's own step, which is used here. That step is calculated in our DFT code, and is taken to be the same in VASP."}, "notes": ["Charges from +2 to −2 were calculated, in a supercell of 48 atoms whose images lie 11.2 Å apart. There, at one mean-value k-point, away from Γ, VASP relaxed 15 defect structures with PBEsol, and then, with r²SCAN+rVV10, the best at each charge that the defect held. A relaxation stops, often at its first step in the second functional, once it is predicted to gain under 4 meV more in the first or 8 meV in the second, and that gain is counted. One that runs out of steps may have up to 50 meV left. The size correction (after Kumagai and Oba) uses a static permittivity of 13.9.", "Only the nearest neighbours are listed, so longer bonds may be left out."], "caution": "Some of these results are doubtful; see the notes after them.", "structure": {"cell": {"a": 5.984, "c": 11.958}, "sites": [["In", "8d", 0.2606, 0.25, 0.125], ["As", "4a", 0, 0, 0], ["P", "4b", 0, 0, 0.5]], "relaxed_in": "r²SCAN+rVV10", "starting_structure": "a calculated one from the Alexandria database"}, "values": {"host_band_gap_eV": 0.91, "stable_charges": [2, 1, 0], "transition_levels": [{"charges": "+2/+1", "above_valence_band_eV": 0.45, "below_conduction_band_eV": 0.45}, {"charges": "+1/0", "above_valence_band_eV": 0.75, "below_conduction_band_eV": 0.16}]}, "ground_state": {"method": "r²SCAN+rVV10", "program": "our DFT code", "energy_above_hull_meV_per_atom": 2, "magnetic_order": "none"}, "notes_on_the_results": {"notes": ["VASP then ran HSE06 on three of the defect's structures and on the perfect cell, with the atoms held. Those are the states that were stable in r²SCAN or might become so, and the hybrid hasn't tested any other charge. The valence-band top is the perfect cell's highest level, moved by HSE06's own step from its k-point to the true top, and the gap of 0.9 eV is HSE06's by our DFT code. The step from the perfect cell's highest filled level to the valence-band top is 0.19 eV, by two HSE06 runs in our DFT code on r²SCAN+rVV10's structures: the perfect supercell at its one k-point, and the crystal's own cell on a k-mesh. Having only one k-point shifts that level, usually downwards through the exact exchange, and counting the step from it cancels that error.", "As the Fermi level rises through the gap, the defect's charge goes from +2 to +1, then 0. (+2/+1) lies 0.45 eV above the valence-band top and 0.45 eV below the conduction-band bottom. (+1/0) lies 0.75 eV above the valence-band top and 0.16 eV below the conduction-band bottom. No negative state was found to be stable in the gap.", "Counting from the valence-band top, the study from r²SCAN+rVV10's energies, in the same gap, has (+2/+1) at 0.33 eV; (+1/0) at 0.68 eV.", "At a charge of +2, it has 2 P at 2.37 Å and 2 As at 2.49 Å, where In had 2 P at 2.55 Å and 2 As at 2.63 Å. At a charge of +1, with one unpaired electron and 75% of the atoms' spin on three As and two P, it has 2 P at 2.44 Å and 2 As at 2.55 Å, where In had 2 P at 2.55 Å and 2 As at 2.63 Å. At a charge of 0, it has 2 P at 2.52 to 2.56 Å and 2 As at 2.58 to 2.63 Å, where In had 2 P at 2.55 Å and 2 As at 2.63 Å.", "Not every starting structure settled in the search for a distortion that traps an electron at a charge of +2, so a lower state at a charge of +1 may have been missed.", "The remaining notes are on the crystal's structure and ground state.", "At its size, the gap in r²SCAN+rVV10 is typically 20 to 40% too narrow, by our tests, and can be under half the real one."]}, "run_times": {"this_property": ["Our DFT code, r²SCAN single point, 2 runs (8 atoms): 8 s (75 k-points) and 11 s (200 k-points) on 4 vCPUs (AMD EPYC).", "Our DFT code, r²SCAN single point with band energies, 3 runs (8 atoms): from 8 s (147 k-points, bands at 3 k-points) to 22 s (147 k-points, bands at 70 k-points) on 4 vCPUs (AMD EPYC), summing to 42 s.", "Our DFT code, HSE06 single point (8 atoms, 75 k-points): 27 s on 16 vCPUs (AMD EPYC).", "Our DFT code, r²SCAN DFPT Γ-point phonons, permittivity and Born charges with their ground state (8 atoms, 200 k-points, further k-points of its own for the field's response): 44 s on 16 vCPUs (AMD EPYC).", "pydefect, finite-size charge corrections, 18 runs: 2 to 3 s each on 4 vCPUs, summing to 40 s.", "Our DFT code, HSE06 single point of the perfect supercell for the step to the valence-band top (48 atoms, 1 k-point): 12 s on 16 vCPUs (Intel Xeon).", "Our DFT code, HSE06 single point with band edges for the step to the valence-band top (8 atoms, 125 k-points): 11 s on 16 vCPUs (Intel Xeon).", "Its runs, timed or not, include those on the perfect crystal, and the semilocal search for the defect's structures."]}}